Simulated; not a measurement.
{"formula": "Cu2NiSn3S8", "space_group": "R-3m", "property": "Bader charges", "method": {"name": "r²SCAN, with Bader's analysis of the density", "program": "our DFT code", "known_error": "In our tests on over 100 crystals, our DFT code's and VASP's mean charges of an element differed by 0.01 e in the median, and by about 0.3 e at most, in perchlorates, where our DFT code's match a calculation with all the electrons."}, "notes": ["A Bader charge is not an oxidation state: in a salt it's usually smaller, and in an alloy it also counts how the atoms share the space.", "Our own script averages the atoms' charges, and gives any maximum of the density on a bond between two like atoms of a non-metal or metalloid to those atoms.", "The values leave out spin–orbit coupling.", "The remaining notes are on the crystal's structure and ground state.", "r²SCAN can choose the wrong magnetic order, or give one to a crystal that really has none."], "caution": "The crystal's structure or ground state is in some doubt; see the notes after the results.", "values": {"mean_charges_e": {"Cu": 0.59, "Ni": 0.88, "Sn": 1.67, "S": -0.88}, "mean_basin_volumes_Å3": {"Cu": 14.5, "Ni": 10.7, "Sn": 14.5, "S": 23.9}}, "structure": {"cell": {"a": 7.336, "c": 17.683}, "sites": [["Cu", "6c", 0, 0, 0.3849], ["Ni", "3a", 0, 0, 0], ["Sn", "9d", 0.5, 0, 0.5], ["S", "6c", 0, 0, 0.2516], ["S", "18h", 0.1569, 0.8431, 0.0811]], "relaxed_in": "r²SCAN", "starting_structure": "a calculated one from the Materials Project"}, "ground_state": {"method": "r²SCAN", "program": "our DFT code", "energy_above_hull_meV_per_atom": 0, "magnetic_order": "antiferromagnetic"}, "notes_on_the_results": {"notes": ["The remaining notes are on the crystal's structure and ground state.", "Without a U, the gap in r²SCAN of a compound with moments on an open d shell can be several times too narrow."]}, "run_times": {"this_property": ["Our DFT code, r²SCAN single point with Bader charges (28 atoms, 72 k-points, spin-polarised): 42 s on 16 vCPUs (AMD EPYC)."]}}